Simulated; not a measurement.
{"formula": "BiGa2SbO8", "space_group": "Cmmm", "property": "Bader charges", "method": {"name": "r²SCAN, with Bader's analysis of the density", "program": "our DFT code", "known_error": "In our tests on over 100 crystals, our DFT code's and VASP's mean charges of an element differed by 0.01 e in the median, and by about 0.3 e at most, in perchlorates, where our DFT code's match a calculation with all the electrons."}, "notes": ["Sites are numbered by element in the order of the structure's list, and are given only where an element's atoms differ by 0.05 e or more.", "A Bader charge is not an oxidation state: in a salt it's usually smaller, and in an alloy it also counts how the atoms share the space.", "Our own script averages the atoms' charges, and gives any maximum of the density on a bond between two like atoms of a non-metal or metalloid to those atoms.", "The values leave out spin–orbit coupling."], "values": {"mean_charges_e": {"Bi": 2.67, "Ga": 2.06, "Sb": 3.1, "O": -1.23}, "charges_of_unlike_sites_e": {"O1": -1.19, "O2": -1.29, "O3": -1.23}, "mean_basin_volumes_Å3": {"Bi": 12.3, "Ga": 7.2, "Sb": 8.9, "O": 12.4}}, "structure": {"cell": {"a": 6.463, "b": 6.634, "c": 6.288}, "sites": [["Bi", "2a", 0, 0, 0], ["Ga", "4l", 0, 0.5, 0.2572], ["Sb", "2d", 0, 0, 0.5], ["O", "4g", 0.3171, 0, 0], ["O", "4h", 0.305, 0, 0.5], ["O", "8n", 0, 0.1999, 0.2624]], "relaxed_in": "r²SCAN", "starting_structure": "a calculated one from the Alexandria database"}, "ground_state": {"method": "r²SCAN", "program": "our DFT code", "energy_above_hull_meV_per_atom": 60, "magnetic_order": "none"}, "notes_on_the_results": {"notes": ["The remaining notes are on the crystal's structure and ground state.", "At its size, the gap in r²SCAN is typically 20 to 40% too narrow, by our tests, and can be under half the real one."]}, "run_times": {"this_property": ["Our DFT code, r²SCAN single point with Bader charges (12 atoms, 256 k-points): 21 s on 4 vCPUs (AMD EPYC)."]}}